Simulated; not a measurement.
{"material": "amorphous Ca₂Sc₂O₅ on GaN", "family": "amorphous insulators on GaN and silicon carbide", "design": {"channel": "GaN", "host": "Ca", "guest": "Sc", "share": 0.5, "nitrogen": 0}, "what": "one cell of amorphous Ca₂Sc₂O₅", "formula": "Ca24Sc24O60", "method": "Quenched from the melt with the learned potential PET-MAD, which also gave the vibrations, and relaxed with its cell in r²SCAN (our DFT code). The gap with vibrations is from one snapshot, so its difference from the gap at rest is noisy. A gap is at Γ. It passes over one filled level for every 20 anions, and up to as many empty ones that are spread over fewer than ten atoms. Our DFT code is version 0.2.0, and VASP is version 6.6.1, in our patched build r10. PET-MAD gives forces in two ways, as the gradient of its energy and by a quicker direct prediction, which needn't agree with it. This cell was quenched with the gradient, and the glasses in the method's own check against measurements with the direct forces. The optical permittivity is from r²SCAN in VASP.", "check_against_measurements": {"summary": "Barriers for holes were compared with 18 photoemission values from three groups, mostly of simple oxides on GaN. A change of insulator within one group's values was 0.63 eV off, against 1.03 eV for predicting no change, but among the metal oxides alone it was hardly better than predicting no change. Barriers for electrons failed the same check (1.6 eV off, no better than no change), and oxynitrides, the interface's own dipole and the other properties are unchecked.", "properties": {"barrier for holes": {"bar": "missed, with an error in a change of 0.63 eV, where 0.5 was allowed and predicting no change gives 1.03", "least_change_taken_as_resolved": "0.65 eV"}}, "failed": {"barrier for electrons": "an error in a change of 1.63 eV, against a bar of 0.50 and 1.60 for predicting no change"}}, "known_limit": "Against 12 measured cases on GaN and SiC, ten of this method's conduction edges were within about 0.8 eV, as often high as low. MgO's was about 3 eV too low, and that of an oxide of Al and Ti 1.5 eV too high. So a change in the barrier for electrons between insulators was no better than predicting none.", "caveats": ["By our own rule, a cell is partly crystallised if its cations' strongest Bragg peak is over half a perfect crystal's. Glassy ones have 0.15 to 0.4 of it, and some lie between.", "The hybrid's gaps of these glasses can miss those of real films by about 2 eV either way. Silica's is 9.9 eV against a measured 8.9 (Afanas'ev and Stesmans, 2000), and MgO's barriers on GaN are 2.3 eV for holes and 0.1 for electrons, against a measured 1.2 and 2.8 (Supardan and colleagues, 2019)."], "quench_ps": 13.8, "partly_crystallised": false, "density_g_cm3": 3.251, "optical_permittivity_zz": 3.596, "gap_ev": {"r2scan": 4.032, "hse06": 5.04, "dielectric_dependent_pbe0": 6.026, "dielectric_dependent_pbe0_with_vibrations": 5.668}, "cations": {"Ca": {"anions_around": 5.542, "median_bond_angstrom": 2.35}, "Sc": {"anions_around": 5.375, "median_bond_angstrom": 2.075}}, "largest_force_left_ev_angstrom": 0.041, "structure_from_learned_potential": {"lattice_angstrom": [[11.581, 0.0, 0.0], [0.0, 11.581, 0.0], [0.0, 0.0, 11.581]], "sites_fractional": [["Sc", 0.0499, 0.318, 0.616], ["Ca", 0.7396, 0.6414, 0.3677], ["Sc", 0.3293, 0.7017, 0.0431], ["O", 0.1327, 0.7904, 0.3805], ["Ca", 0.0209, 0.6593, 0.2871], ["O", 0.3902, 0.2972, 0.3904], ["Ca", 0.069, 0.1525, 0.4075], ["Sc", 0.027, 0.0852, 0.9579], ["O", 0.5061, 0.4058, 0.6625], ["O", 0.2168, 0.0388, 0.3231], ["O", 0.6702, 0.2036, 0.1673], ["Sc", 0.4962, 0.664, 0.516], ["O", 0.6392, 0.5611, 0.5112], ["O", 0.2197, 0.7265, 0.668], ["O", 0.5538, 0.8547, 0.6428], ["O", 0.1961, 0.2156, 0.5959], ["Sc", 0.1624, 0.5795, 0.7628], ["Sc", 0.07, 0.622, 0.0161], ["Ca", 0.8301, 0.087, 0.1679], ["Sc", 0.2161, 0.9157, 0.4529], ["Ca", 0.0918, 0.8172, 0.7791], ["Ca", 0.7913, 0.7875, 0.6174], ["O", 0.9821, 0.3289, 0.4578], ["O", 0.5201, 0.0509, 0.3995], ["Sc", 0.2842, 0.0961, 0.7261], ["O", 0.903, 0.0809, 0.3437], ["O", 0.6988, 0.2673, 0.7524], ["Ca", 0.2251, 0.6469, 0.4819], ["Ca", 0.5511, 0.7707, 0.1984], ["O", 0.2917, 0.4514, 0.7923], ["O", 0.5153, 0.3855, 0.9127], ["O", 0.9042, 0.6899, 1.0], ["O", 0.9109, 0.9624, 0.0123], ["O", 0.3094, 0.2081, 0.8699], ["O", 0.8894, 0.4175, 0.6855], ["Sc", 0.4478, 0.5153, 0.7963], ["O", 0.729, 0.6838, 0.1689], ["Ca", 0.1296, 0.8809, 0.2011], ["O", 0.0654, 0.9847, 0.5233], ["Ca", 0.2994, 0.9849, 0.9727], ["Sc", 0.5734, 0.7447, 0.8118], ["O", 0.0014, 0.5053, 0.1332], ["O", 0.1484, 0.2853, 0.2669], ["Sc", 0.1777, 0.3305, 0.8758], ["O", 0.7465, 0.9446, 0.5055], ["Sc", 0.42, 0.2454, 0.9967], ["Ca", 0.3121, 0.3841, 0.5867], ["O", 0.4438, 0.1586, 0.6682], ["O", 0.9075, 0.1718, 0.6358], ["O", 0.5491, 0.153, 0.9183], ["O", 0.2919, 0.9831, 0.5943], ["Ca", 0.5023, 0.1864, 0.2627], ["Sc", 0.8156, 0.5448, 0.1148], ["O", 0.6885, 0.3055, 0.4187], ["O", 0.404, 0.8511, 0.0708], ["O", 0.6944, 0.9245, 0.1543], ["O", 0.373, 0.9501, 0.8003], ["O", 0.4218, 0.6103, 0.1607], ["O", 0.0802, 0.4767, 0.9102], ["O", 0.9436, 0.8312, 0.2341], ["Sc", 0.5084, 0.4933, 0.0704], ["Ca", 0.7815, 0.137, 0.4771], ["Sc", 0.8286, 0.8221, 0.1193], ["O", 0.7288, 0.6921, 0.7811], ["Ca", 0.87, 0.561, 0.8306], ["Ca", 0.7152, 0.4064, 0.6035], ["Ca", 0.367, 0.1312, 0.4821], ["O", 0.9008, 0.2918, 0.1848], ["O", 0.5832, 0.7617, 0.3895], ["O", 0.6294, 0.8896, 0.8878], ["O", 0.1192, 0.5189, 0.3658], ["O", 0.0042, 0.6493, 0.731], ["O", 0.1219, 0.0213, 0.8144], ["Ca", 0.6966, 0.2878, 0.9892], ["Sc", 0.3611, 0.8305, 0.6611], ["Ca", 0.5631, 0.9946, 0.0401], ["Sc", 0.9728, 0.3504, 0.0363], ["O", 0.3849, 0.54, 0.4617], ["O", 0.8859, 0.2023, 0.9479], ["O", 0.4573, 0.6615, 0.6974], ["Sc", 0.5828, 0.9129, 0.4721], ["O", 0.8884, 0.7044, 0.47], ["O", 0.4068, 0.3627, 0.126], ["O", 0.1979, 0.6921, 0.9072], ["O", 0.3643, 0.7942, 0.4892], ["O", 0.3767, 0.1198, 0.1104], ["Ca", 0.9245, 0.8971, 0.4136], ["Ca", 0.528, 0.4113, 0.4465], ["Ca", 0.2932, 0.4352, 0.2823], ["Sc", 0.0082, 0.0387, 0.6716], ["O", 0.6614, 0.4458, 0.1408], ["O", 0.119, 0.2469, 0.0222], ["O", 0.4835, 0.6261, 0.9324], ["O", 0.8301, 0.434, 0.9711], ["O", 0.1417, 0.0276, 0.0777], ["O", 0.9165, 0.9053, 0.7226], ["Ca", 0.5546, 0.0139, 0.759], ["Ca", 0.8201, 0.8525, 0.8765], ["O", 0.1705, 0.7009, 0.133], ["O", 0.1394, 0.472, 0.6175], ["Ca", 0.9725, 0.5546, 0.5552], ["Sc", 0.5296, 0.2701, 0.7682], ["Sc", 0.8711, 0.2662, 0.7809], ["Sc", 0.0117, 0.3964, 0.3013], ["Sc", 0.211, 0.1567, 0.172], ["Sc", 0.7484, 0.3395, 0.2588], ["O", 0.0527, 0.2608, 0.7874], ["O", 0.8444, 0.4937, 0.2914]]}, "structure_after_r2scan": {"lattice_angstrom": [[11.33, 0.008, -0.149], [0.008, 11.577, 0.12], [-0.149, 0.12, 11.689]], "sites_fractional": [["Sc", 0.056, 0.3117, 0.6129], ["Ca", 0.7429, 0.6429, 0.3692], ["Sc", 0.3308, 0.7017, 0.042], ["O", 0.1404, 0.7928, 0.3758], ["Ca", 0.023, 0.6647, 0.284], ["O", 0.3979, 0.3043, 0.3934], ["Ca", 0.0601, 0.1537, 0.4048], ["Sc", 0.0254, 0.0901, 0.9539], ["O", 0.4985, 0.4106, 0.679], ["O", 0.22, 0.0428, 0.3258], ["O", 0.6695, 0.2043, 0.1626], ["Sc", 0.4962, 0.6519, 0.5196], ["O", 0.6343, 0.5442, 0.4935], ["O", 0.2206, 0.7246, 0.6706], ["O", 0.5522, 0.8635, 0.6577], ["O", 0.1957, 0.2095, 0.5897], ["Sc", 0.1527, 0.5802, 0.7579], ["Sc", 0.0669, 0.621, 0.0151], ["Ca", 0.8318, 0.085, 0.1671], ["Sc", 0.2164, 0.9187, 0.4547], ["Ca", 0.1034, 0.8206, 0.7846], ["Ca", 0.8382, 0.7718, 0.6247], ["O", 0.9833, 0.3326, 0.4556], ["O", 0.5426, 0.055, 0.4249], ["Sc", 0.2862, 0.0962, 0.7285], ["O", 0.8859, 0.0853, 0.3467], ["O", 0.6855, 0.2437, 0.7491], ["Ca", 0.2207, 0.6493, 0.4855], ["Ca", 0.5504, 0.7733, 0.2056], ["O", 0.2844, 0.4607, 0.8091], ["O", 0.5184, 0.3881, 0.9233], ["O", 0.9033, 0.6954, 0.0031], ["O", 0.9036, 0.9711, 0.0061], ["O", 0.3165, 0.2161, 0.8687], ["O", 0.8703, 0.4103, 0.6795], ["Sc", 0.4448, 0.5191, 0.8043], ["O", 0.733, 0.6884, 0.1752], ["Ca", 0.1494, 0.8774, 0.1985], ["O", 0.0613, 0.9823, 0.5181], ["Ca", 0.2978, 0.996, 0.9721], ["Sc", 0.5786, 0.7491, 0.8107], ["O", 0.003, 0.5044, 0.134], ["O", 0.1502, 0.286, 0.2678], ["Sc", 0.1741, 0.3319, 0.8733], ["O", 0.7545, 0.9217, 0.5123], ["Sc", 0.4211, 0.2499, 0.0077], ["Ca", 0.3278, 0.3863, 0.567], ["O", 0.442, 0.1606, 0.6705], ["O", 0.9031, 0.1662, 0.6244], ["O", 0.5455, 0.1525, 0.927], ["O", 0.2905, 0.9844, 0.5982], ["Ca", 0.5155, 0.1829, 0.2779], ["Sc", 0.8138, 0.5463, 0.1231], ["O", 0.6695, 0.2973, 0.4036], ["O", 0.3949, 0.8549, 0.0766], ["O", 0.6934, 0.9264, 0.1628], ["O", 0.3756, 0.9519, 0.8055], ["O", 0.4274, 0.6114, 0.1658], ["O", 0.0608, 0.4743, 0.9055], ["O", 0.953, 0.8434, 0.225], ["Sc", 0.5106, 0.4967, 0.072], ["Ca", 0.7566, 0.1192, 0.4763], ["Sc", 0.8286, 0.8276, 0.1159], ["O", 0.7342, 0.6958, 0.7776], ["Ca", 0.8642, 0.5513, 0.8261], ["Ca", 0.6819, 0.3854, 0.5898], ["Ca", 0.373, 0.1345, 0.4871], ["O", 0.9068, 0.2889, 0.1817], ["O", 0.581, 0.7554, 0.3955], ["O", 0.6353, 0.8889, 0.8961], ["O", 0.1193, 0.5204, 0.3666], ["O", 0.9921, 0.6555, 0.7242], ["O", 0.1298, 0.0233, 0.8199], ["Ca", 0.6983, 0.2817, 0.9846], ["Sc", 0.3655, 0.8326, 0.6646], ["Ca", 0.5613, 0.9926, 0.042], ["Sc", 0.9696, 0.3542, 0.0324], ["O", 0.3824, 0.5413, 0.4511], ["O", 0.8852, 0.2143, 0.9401], ["O", 0.4629, 0.6603, 0.6969], ["Sc", 0.5844, 0.9004, 0.4873], ["O", 0.9043, 0.6978, 0.459], ["O", 0.4049, 0.3699, 0.1316], ["O", 0.1937, 0.6881, 0.9077], ["O", 0.3699, 0.7974, 0.4962], ["O", 0.3791, 0.1223, 0.1184], ["Ca", 0.9219, 0.8971, 0.404], ["Ca", 0.5314, 0.4445, 0.3581], ["Ca", 0.2825, 0.4393, 0.2775], ["Sc", 0.0163, 0.0416, 0.6668], ["O", 0.6526, 0.4528, 0.1711], ["O", 0.122, 0.2519, 0.0203], ["O", 0.4833, 0.632, 0.9364], ["O", 0.8134, 0.4434, 0.9838], ["O", 0.1386, 0.0316, 0.08], ["O", 0.9294, 0.9109, 0.7285], ["Ca", 0.5657, 0.0215, 0.7659], ["Ca", 0.8277, 0.8505, 0.8742], ["O", 0.1738, 0.6952, 0.1325], ["O", 0.1385, 0.4691, 0.6181], ["Ca", 0.9615, 0.5277, 0.5323], ["Sc", 0.5148, 0.2696, 0.7793], ["Sc", 0.8629, 0.2578, 0.7647], ["Sc", 0.0133, 0.3979, 0.2969], ["Sc", 0.2122, 0.1573, 0.1761], ["Sc", 0.7546, 0.3303, 0.2602], ["O", 0.0529, 0.2505, 0.7803], ["O", 0.8498, 0.4914, 0.2972]]}, "run_times": ["r²SCAN and HSE06 on the channel's crystal in our DFT code (4 atoms): 11 s on 16 vCPUs (Intel Xeon).", "melt and quench of the insulator on the channel with PET-MAD, 10 runs (294 atoms): 735 to 2,307 s each on 16 vCPUs (AMD EPYC, Intel Xeon).", "r²SCAN relaxation of the stack in our DFT code, 10 runs (384 atoms): 409 to 1,208 s each on 16 vCPUs (AMD EPYC, Intel Xeon).", "melt, quench and vibrations of the glass with PET-MAD, on its energy's gradient, 6 runs (108 atoms): 1,648 to 3,803 s each on 4 vCPUs (AMD EPYC, Intel Xeon).", "r²SCAN relaxation of the glass in our DFT code, 6 runs (108 atoms): 116 to 347 s each on 16 vCPUs (AMD EPYC, Intel Xeon).", "levels of the glass in our DFT code, once with HSE06 and twice with dielectric-dependent PBE0, 6 runs (108 atoms): 269 to 684 s each on 16 vCPUs (AMD EPYC, Intel Xeon)."]}